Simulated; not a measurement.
{"formula": "Y3IrO6", "space_group": "R-3", "property": "point defect", "of": {"defect": "interstitial H"}, "method": {"name": "DD-RSH-CAM supercell at one k-point, with the atoms held where r²SCAN left them after a search in PBEsol, and corrected for its size", "program": "VASP 6.6.1, with our DFT code for the band gap and the permittivities, and pydefect 0.10.1 for the correction", "known_error": "Hydrogen's levels were 0.13 eV from measured ones on average in eight semiconductors, though in wide gaps it came out deep where a shallow state is also seen."}, "notes": ["Charges from +1 to −1 were calculated, in a supercell of 60 atoms whose images lie 9.7 Å apart. There, at one mean-value k-point, away from Γ, VASP relaxed 13 defect structures with PBEsol, and then, with r²SCAN, the best at each charge that the defect held. A relaxation stops, often at its first step in the second functional, once it is predicted to gain under 4 meV more in the first or 8 meV in the second, and that gain is counted. One that runs out of steps may have up to 50 meV left. The size correction (after Kumagai and Oba) uses a static permittivity of 13.2 to 13.6 by axis.", "Only its likeliest places were calculated, so a lower one may have been missed. Only the nearest neighbours are listed, so longer bonds may be left out.", "The remaining notes are on the crystal's structure and ground state.", "In our tests on compounds of Rh, Ir, Pd, Pt or Au with oxygen or a halogen, the gap in r²SCAN was typically 30 to 50% narrower than HSE06's, which may itself be too wide.", "With spin–orbit coupling a gap in r²SCAN is usually too narrow, so it needn't be nearer the real one than the gap without."], "structure": {"cell": {"a": 9.669, "c": 9.996}, "sites": [["Y", "18f", 0.0464, 0.267, 0.1865], ["Ir", "3a", 0, 0, 0], ["Ir", "3b", 0, 0, 0.5], ["O", "18f", 0.0305, 0.197, 0.8939], ["O", "18f", 0.0366, 0.2094, 0.4017]], "relaxed_in": "r²SCAN", "starting_structure": "a calculated one from the Alexandria database"}, "values": {"host_band_gap_eV": 5.28, "stable_charges": [1, -1], "transition_levels": [{"charges": "+1/-1", "above_valence_band_eV": 2.73, "below_conduction_band_eV": 2.56}]}, "ground_state": {"method": "r²SCAN", "program": "our DFT code", "energy_above_hull_meV_per_atom": 78, "magnetic_order": "none"}, "notes_on_the_results": {"notes": ["VASP then ran DD-RSH-CAM on three of the defect's structures and on the perfect cell, with the atoms held. Those are the states that were stable in r²SCAN or might become so, and the hybrid hasn't tested any other charge. The valence-band top is the perfect cell's highest level, moved by r²SCAN's step from its k-point to the true top, and the gap of 5.3 eV is DD-RSH-CAM's by our DFT code. These values leave out spin–orbit coupling, which narrows the ground state's gap by 0.21 eV. DD-RSH-CAM's share of exact exchange falls from 100% at short range to 22% at long range, which is the inverse of the crystal's electronic permittivity, and is half way between at 0.3 Å. Where a band edge is made of d levels whose shell isn't full, DD-RSH-CAM's gap can be far too wide: by 1 to 3 eV in the monoxides from MnO to NiO (Liu et al., 2020, J. Phys.: Condens. Matter 32, 015502). In our tests it is 0.7 eV too wide in TiO₂, whose shell is empty, and in LiCoO₂, whose cobalt has no moment, it is 6.5 eV where HSE06 gives 4.2.", "As the Fermi level rises through the gap, the defect's charge goes from +1 to −1. (+1/−1) lies 2.73 eV above the valence-band top and 2.56 eV below the conduction-band bottom. It takes more than one electron at once (negative U), and there the charge 0 lies 0.45 eV higher.", "Counting from the valence-band top, the study from r²SCAN's energies, in HSE06's gap of 3.9 eV, has (+1/−1) at 1.70 eV. That puts (+1/−1) 2.15 eV below HSE06's conduction-band bottom.", "At a charge of +1, it has 1 O at 0.99 Å. At a charge of −1, it has 4 Y at 2.24 to 2.53 Å and 6 O at 2.34 to 2.60 Å."]}, "run_times": {"this_property": ["Our DFT code, r²SCAN DFPT permittivity and Born charges with their ground state (20 atoms, 54 k-points, further k-points of its own for the field's response): 19 s on 16 vCPUs (AMD EPYC).", "Our DFT code, RPA@r²SCAN dielectric matrix at one q-point with its ground state (20 atoms, 4 k-points, 1,125 empty bands, 150 eV screening cutoff): 30 s on 16 vCPUs (Intel Xeon).", "Our DFT code, DD-RSH-CAM single point (20 atoms, 54 k-points): 95 s on 16 vCPUs (Intel Xeon Platinum 8488C).", "Our DFT code, DD-RSH-CAM's screened stand-in single point with band energies (20 atoms, 54 k-points, bands at 1 k-point): 1.9 min on 16 vCPUs (AMD EPYC).", "Our DFT code, r²SCAN single point (20 atoms, 54 k-points): 11 s on 4 vCPUs (Intel Xeon 6975P-C).", "Our DFT code, HSE06 single point with band energies (20 atoms, 54 k-points, bands at 1 k-point): 72 s on 16 vCPUs (AMD EPYC).", "Our DFT code, r²SCAN single point with band energies (20 atoms, 81 k-points, bands at 4 k-points): 7 s on 4 vCPUs (AMD EPYC).", "Our DFT code, r²SCAN DFPT Γ-point phonons, permittivity and Born charges with their ground state (20 atoms, 54 k-points, further k-points of its own for the field's response): 2.7 min on 4 vCPUs (Intel Xeon 6975P-C).", "pydefect, finite-size charge corrections, 15 runs: 2 to 3 s each on 4 vCPUs (AMD EPYC), summing to 38 s.", "Its runs, timed or not, include those on the perfect crystal, and the semilocal search for the defect's structures."]}}